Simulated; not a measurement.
{"material": "amorphous Sn₆₃Zn₂₀Al₁₇ oxide", "nominal_atomic_percent": {"Al": 6.26, "O": 63.17, "Sn": 23.2, "Zn": 7.37}, "how_its_cells_were_made": "The learned potential PET-MAD-S 1.6 cooled 6 melts of about 99 atoms (starting temperature 3400 to 3600 K) at 74 to 79 K/ps, with its pressure corrected to DFT's, to 45% of their starting temperature, and then to 300 K in a few ps. VASP, in r²SCAN+rVV10 without spin, then relaxed each glass's atoms and volume at 0 K. Springs kept the hot anions from pairing. So fast a quench leaves more disorder than a real glass has, and the composition may really crystallise or unmix.", "cells": 6, "density": {"method": "The volume that VASP's r²SCAN+rVV10 gave after the learned potential's quench.", "known_error": "It was 4% from the measured density (root mean square) in 45 oxide glasses and dense films.", "g_per_cm3": 6.02}, "thermal_conductivity": {"method": "Calculated by the harmonic theory of Allen and Feldman, in r²SCAN+rVV10 without spin, by our plane-wave PAW DFT code. That relaxed each cell's atoms again at its volume, to 0.003 eV/Å, and found its force constants by perturbation theory, at 500 eV and Γ. They were interpolated to 4×4×4 wavevectors, with the long-ranged forces of the Born charges. A mode's diffusivity sums its couplings to the others by the heat flux, and we gave that sum's delta function a Gaussian's standard deviation of 1.2 meV, which is four spacings of the lower half of the modes. The modes have Bose–Einstein statistics, and the structure is frozen at every temperature. Anharmonicity, the long free paths of sound waves, any electrons' heat and a film's interfaces are left out.", "known_error": "It usually reads low, and it failed its check on films. For about 55 bulk oxide glasses at room temperature, it gave a median 0.8 of the measured value, and 0.65 to 1.1 for eight in ten. About a quarter of those were measured as diffusivities, which we multiplied by our own heat capacities. For 19 oxide and nitride films the median was 0.8 too, but that range was 0.5 to 1.6, and it predicted the changes between one laboratory's films no better than assuming none. In–Zn and In–Ga–Zn oxides read 0.45 to 0.75, and no oxide of Hf or Zr could be checked. Other temperatures are nearly unchecked, and the cold values can be much lower still, as Si₃N₄'s was at 100 K.", "numerical_tests": "In tests on three to fourteen oxide cells each, other k-points, a higher cutoff or HSE06 moved the value at 300 K by under 2%. Twice the atoms moved Al₂O₃'s by 2%, and SiO₂'s by −1 ± 8%. VASP's force constants, with our own sum, agreed within 3% in two cells.", "at_300_k_w_per_m_k": 0.821, "its_standard_error_over_the_cells": 0.01, "by_cell_at_300_k_w_per_m_k": {"1": 0.809, "2": 0.818, "3": 0.85, "4": 0.822, "5": 0.78, "6": 0.846}, "thermal_diffusivity_at_300_k_mm2_per_s": 0.326, "by_temperature_w_per_m_k": {"100 K": 0.431, "150 K": 0.582, "200 K": 0.69, "250 K": 0.766, "300 K": 0.821, "400 K": 0.889, "500 K": 0.927, "600 K": 0.949}}, "minimum_thermal_conductivity": {"method": "Cahill and Pohl's formula, for comparison, with the speeds of sound from Voigt's averages of VASP's r²SCAN+rVV10 elastic constants. For those a learned potential proposed how the ions follow a strain.", "known_error": "For about 75 oxides and nitrides, the value at 300 K was a median 1.0 times the measured one, and 0.7 to 1.6 for eight in ten. Such cells' Young's moduli average about a fifth under the measured ones, so the speeds are probably a tenth low.", "longitudinal_and_transverse_speeds_km_per_s": [5.48, 2.87], "at_300_k_w_per_m_k": 1.0, "at_high_temperature_w_per_m_k": 1.2}, "thermodynamics": {"method": "Our harmonic sums over the same r²SCAN+rVV10 modes of our DFT code, at constant volume.", "known_error": "They weren't checked against measurements. They leave out anharmonicity, expansion, the glass transition and the configurational entropy.", "heat_capacity_j_per_g_k": {"100 K": 0.17, "150 K": 0.257, "200 K": 0.326, "250 K": 0.379, "300 K": 0.418, "400 K": 0.469, "500 K": 0.499, "600 K": 0.516}, "vibrational_entropy_at_300_k_j_per_k_and_mole_of_atoms": 19.2, "zero_point_energy_mev_per_atom": 70.6}, "vibrations": {"method": "Our sums over the same harmonic r²SCAN+rVV10 modes and Allen–Feldman diffusivities of our DFT code, with the cells pooled. A participation ratio is 1 where all atoms share a mode's energy equally.", "known_error": "They weren't checked against measurements. In four cells of various glasses, VASP's wavenumbers agreed within about 5 cm⁻¹ (root mean square). So small a cell describes the lowest band poorly, and overstates a localised mode's participation ratio.", "columns": ["per cent of the modes", "their mean diffusivity in mm²/s", "per cent of the conductivity at 300 K", "their mean participation ratio at Γ", "per cent of the infrared intensity at Γ, by the Born charges of every cell"], "by_wavenumber_per_cm": {"0 to 50": [1.2, 1.061, 5.4, 0.16, 0.2], "50 to 100": [6.8, 0.52, 14.4, 0.24, 1.0], "100 to 150": [10.0, 0.432, 17.2, 0.3, 2.0], "150 to 200": [9.3, 0.396, 14.4, 0.35, 3.6], "200 to 250": [8.6, 0.323, 10.4, 0.38, 5.5], "250 to 300": [7.9, 0.278, 7.8, 0.38, 7.5], "300 to 350": [6.2, 0.236, 5.0, 0.34, 6.6], "350 to 400": [6.1, 0.214, 4.2, 0.3, 8.7], "400 to 450": [6.0, 0.225, 4.0, 0.29, 8.8], "450 to 500": [6.3, 0.257, 4.4, 0.28, 11.0], "500 to 550": [6.0, 0.259, 3.9, 0.27, 11.6], "550 to 600": [5.5, 0.244, 3.1, 0.26, 8.4], "600 to 650": [5.4, 0.211, 2.3, 0.22, 7.8], "650 to 700": [5.0, 0.204, 1.9, 0.21, 6.4], "700 to 750": [4.2, 0.163, 1.1, 0.15, 3.9], "750 to 800": [3.0, 0.107, 0.5, 0.1, 3.1], "800 to 850": [1.8, 0.074, 0.2, 0.06, 2.3], "850 to 900": [0.6, 0.037, 0.0, 0.03, 1.0], "900 to 950": [0.2, 0.023, 0.0, 0.02, 0.5]}}, "dielectric_response": {"method": "Perturbation theory in r²SCAN+rVV10 by our DFT code, on a shifted 2×2×2 mesh, with the ions' part from the harmonic modes at Γ. One soft mode can dominate that part in a cell, so these are medians over every cell.", "known_error": "These weren't themselves checked against measurements. In 356 oxide cells both constants were a median 2% above those of a method in VASP, whose static constant erred by about 25% against measured oxides. That one was 1.6 to 1.8 times too high for five of nine films with much La or Zr, and only 0.4 to 0.6 of the four highest measured constants, those of Nb₂O₅, SrTa₂O₆, LaLuO₃ and a bismuth borate.", "electronic_dielectric_constant": 4.03, "static_dielectric_constant": 14.3, "mean_born_charges_e": {"Al": 2.89, "O": -2.03, "Sn": 4.04, "Zn": 2.22}}, "run_times": ["r²SCAN+rVV10 relaxation, perturbation theory with a field and Allen–Feldman sums in our DFT code, 6 runs (98 to 100 atoms): 482 to 714 s each on 16 vCPUs (AMD EPYC)."]}